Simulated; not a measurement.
{"formula": "GaOF", "space_group": "P4_12_12", "property": "dielectric response", "method": {"name": "r²SCAN perturbation theory, at 0 K", "program": "dft", "known_error": "In our tests against measurements, in r²SCAN, electronic permittivities of main-group and closed-shell compounds were typically 4% too high (65 crystals), and static ones under 20 were 4% off (85, mostly measured at room temperature)."}, "notes": ["The indices and the reflectance, at normal incidence, hold well below the gap and above the vibrations, and the polarisability is by Clausius and Mossotti's relation. A single permittivity is a mean over directions, and the single index and the reflectance follow from the mean electronic permittivity. The principal indices are listed lowest first, and the birefringence is their spread.", "Tensors have x along a and y in the plane of a and b, and a Born tensor is that of the atom at its site's listed position, with a row for each direction of the field.", "The listed frequencies are harmonic, at Γ and transverse, with each degenerate set given once. Stability away from Γ wasn't calculated.", "The static permittivity is for a cell that keeps its shape, so it leaves out any part from a piezoelectric strain.", "The remaining notes are on the crystal's structure and ground state.", "The gap in r²SCAN is typically 20 to 30% too narrow, by our tests."], "values": {"static_permittivity": 7.67, "electronic_permittivity": 2.92, "ionic_permittivity": 4.75, "refractive_index": 1.71, "principal_refractive_indices": [1.685, 1.685, 1.752], "birefringence": 0.066, "reflectance_below_the_gap": 0.068, "electronic_polarisability_Å3_per_formula_unit": 3.11, "static_permittivity_tensor": [[7.68, 0, 0], [0, 7.68, 0], [0, 0, 7.64]], "electronic_permittivity_tensor": [[2.84, 0, 0], [0, 2.84, 0], [0, 0, 3.07]], "born_charges_e": [{"site": "Ga", "mean": 3.02, "tensor": [[2.89, 0.26, 0.24], [0.26, 2.89, -0.24], [0.1, -0.1, 3.28]]}, {"site": "O", "mean": -1.77, "tensor": [[-1.74, -0.49, 0.17], [-0.49, -1.74, -0.17], [0.14, -0.14, -1.82]]}, {"site": "F", "mean": -1.25, "tensor": [[-1.15, -0.35, 0.13], [-0.35, -1.15, -0.13], [0.16, -0.16, -1.46]]}], "infrared_active_frequencies_cm-1": [175, 184, 204, 252, 269, 315, 326, 364, 367, 451, 615, 622, 757], "permittivity_that_each_adds": [0.01, 0.11, 0.18, 1.43, 0.99, 0.13, 0.71, 0.0, 0.35, 0.24, 0.28, 0.1, 0.23], "other_optical_frequencies_cm-1": [83, 123, 186, 186, 240, 248, 365, 379, 381, 641, 706, 785], "highest_polar_longitudinal_frequency_cm-1": 818}, "structure": {"cell": {"a": 4.886, "c": 5.604}, "sites": [["Ga", "4a", 0.0648, 0.0648, 0], ["O", "4a", 0.3328, 0.3328, 0], ["F", "4a", 0.6895, 0.6895, 0]], "relaxed_in": "r²SCAN", "starting_structure": "a calculated one, made by putting other elements into a structure from the Materials Project or the Crystallography Open Database and relaxing it with the learned potential PET-OMat"}, "ground_state": {"method": "r²SCAN", "program": "dft", "energy_above_hull_meV_per_atom": 14, "magnetic_order": "none"}, "notes_on_the_results": {"notes": ["Of the 4.75 that the ions add to the mean permittivity, 1.43 comes from the vibration at 252 cm⁻¹ (kinetic energy 70% Ga and 25% F), 0.99 from that at 269 cm⁻¹ (55% O, 24% Ga and 21% F) and 0.71 from that at 326 cm⁻¹ (46% O, 41% F and 13% Ga). The lowest vibration that adds 0.1 or more is at 184 cm⁻¹ (84% F and 11% O), and adds 0.11. The polar vibrations' mean frequency, weighted by what each adds and taken over inverse squares, is 289 cm⁻¹.", "The lowest optical vibration's kinetic energy is 55% F, 23% O and 22% Ga, and the highest one's 91% O."]}, "run_times": {"this_property": ["r²SCAN DFPT Γ-point phonons, permittivity and Born charges with their ground state (12 atoms, 64 k-points, further k-points of its own for the field's response): 13 s on 16 vCPUs (AMD EPYC)."]}}